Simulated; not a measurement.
{"formula": "Sr4SbAsO", "space_group": "I4mm", "property": "point defect", "of": {"defect": "As on O's site"}, "method": {"name": "HSE06 supercell at one k-point, with the atoms held where r²SCAN+rVV10 left them after a search in PBEsol, and corrected for its size", "program": "VASP 6.6.1, with our DFT code for the band gap and the permittivities, and pydefect 0.10.1 for the correction"}, "notes": ["Charges from +3 to −1 were calculated, in a supercell of 56 atoms whose images lie 9.7 Å apart. There, at one mean-value k-point, away from Γ, VASP relaxed 19 defect structures with PBEsol, and then, with r²SCAN+rVV10, the best at each charge that the defect held. A relaxation stops, often at its first step in the second functional, once it is predicted to gain under 4 meV more in the first or 8 meV in the second, and that gain is counted. One that runs out of steps may have up to 50 meV left. The size correction (after Kumagai and Oba) uses a static permittivity of 14 to 21 by axis.", "The remaining notes are on the crystal's structure and ground state.", "The gap in r²SCAN+rVV10 is typically 20 to 30% too narrow, by our tests.", "With spin–orbit coupling a gap in r²SCAN+rVV10 is usually too narrow, so it needn't be nearer the real one than the gap without."], "caution": "Some of these results are doubtful; see the notes after them.", "structure": {"cell": {"a": 4.871, "c": 17.063}, "sites": [["Sr", "2a", 0, 0, 0], ["Sr", "2a", 0, 0, 0.3498], ["Sr", "4b", 0, 0.5, 0.1608], ["Sb", "2a", 0, 0, 0.8039], ["As", "2a", 0, 0, 0.5317], ["O", "2a", 0, 0, 0.1465]], "relaxed_in": "r²SCAN+rVV10", "starting_structure": "a calculated one, made by putting other elements into a structure from the Materials Project or the Crystallography Open Database and relaxing it with the learned potential PET-OMat"}, "values": {"host_band_gap_eV": 1.74, "stable_charges": [3, 2, 1, 0, -1], "transition_levels": [{"charges": "+3/+2", "above_valence_band_eV": 0.07, "below_conduction_band_eV": 1.67}, {"charges": "+2/+1", "above_valence_band_eV": 0.12, "below_conduction_band_eV": 1.62}, {"charges": "+1/0", "above_valence_band_eV": 0.56, "below_conduction_band_eV": 1.18}, {"charges": "0/-1", "above_valence_band_eV": 1.63, "below_conduction_band_eV": 0.11}]}, "ground_state": {"method": "r²SCAN+rVV10", "program": "our DFT code", "energy_above_hull_meV_per_atom": 0, "magnetic_order": "none"}, "notes_on_the_results": {"notes": ["VASP then ran HSE06 on six of the defect's structures and on the perfect cell, with the atoms held. Those are the states that were stable in r²SCAN or might become so, and the hybrid hasn't tested any other charge. The valence-band top is the perfect cell's highest level, moved by r²SCAN's step from its k-point to the true top, and the gap of 1.7 eV is HSE06's by our DFT code. These values leave out spin–orbit coupling, which narrows the ground state's gap by 0.13 eV.", "As the Fermi level rises through the gap, the defect's charge goes from +3 to +2, then +1, then 0, then −1. (+3/+2) lies 0.07 eV above the valence-band top and 1.67 eV below the conduction-band bottom. (+2/+1) lies 0.12 eV above the valence-band top and 1.62 eV below the conduction-band bottom. (+1/0) lies 0.56 eV above the valence-band top and 1.18 eV below the conduction-band bottom. (0/−1) lies 1.63 eV above the valence-band top and 0.11 eV below the conduction-band bottom.", "Counting from the valence-band top, the study from r²SCAN+rVV10's energies, in the same gap, has (+2/+1) at 0.12 eV; (+1/0) at 0.47 eV; (0/−1) at 1.55 eV.", "At a charge of −1, it has 6 Sr at 2.68 to 3.04 Å, where O had 5 Sr at 2.45 to 2.50 Å, and lies 0.4 Å off the site. At a charge of 0, with one unpaired electron and 79% of the atoms' spin on six Sr, it has 1 As at 2.45 Å and 2 Sr at 2.97 Å, where O had 5 Sr at 2.45 to 2.50 Å (of which 3 Sr are now 3.23 to 5.53 Å away), and lies 3.4 Å off the site, and one As atom has moved 1.2 Å away from the defect's site. At a charge of +1, it has 1 As at 2.46 Å and 2 Sr at 2.95 Å, where O had 5 Sr at 2.45 to 2.50 Å (of which 3 Sr are now 3.24 to 5.35 Å away), and lies 3.2 Å off the site, and one As atom has moved 1.1 Å away from the defect's site. At a charge of +2, with one unpaired electron and 80% of the atoms' spin on three As, it has 1 As at 2.49 Å and 2 Sr at 2.88 to 3.01 Å, where O had 5 Sr at 2.45 to 2.50 Å (of which 3 Sr are now 3.50 to 5.01 Å away), and lies 2.9 Å off the site, and one Sr atom has moved 1.1 Å away from the defect's site. At a charge of +3, it has 2 Sb at 2.72 to 2.77 Å and 3 Sr at 2.88 to 3.29 Å, where O had 5 Sr at 2.45 to 2.50 Å (of which 3 Sr are now 3.33 to 5.09 Å away), and lies 2.4 Å off the site, and one Sr atom has moved 1.2 Å away from the defect's site.", "That near the valence-band top, and at so high a charge, (+3/+2) and (+2/+1) may not lie in the gap at all, given the error of the correction for the cell's size.", "At a charge of 0, +1, +2 and +3 it has moved so far that it is really an interstitial beside a vacancy. Only the nearest neighbours are listed, so longer bonds may be left out.", "The charge +2 is stable by only 0.02 eV, which is within this method's error, so it may not be stable at all. The level (0/−1) lies so near the conduction-band bottom that the charge −1 may not be stable."], "on_the_method": {"known_error": "This sort of defect wasn't checked systematically, but donors' levels deeper than 0.1 eV were 0.3 eV from measured ones on average, and anion vacancies' 0.5 eV."}}, "run_times": {"this_property": ["Our DFT code, r²SCAN single point, 2 runs (7 atoms): 9 s (75 k-points) and 14 s (243 k-points) on 4 vCPUs (AMD EPYC).", "Our DFT code, r²SCAN single point with band energies, 6 runs (7 atoms, 75 k-points): from 7 s (bands at 6 k-points) to 19 s (bands at 50 k-points) on 4 vCPUs (AMD EPYC), summing to 62 s.", "Our DFT code, HSE06 single point (7 atoms, 72 k-points): 33 s on 16 vCPUs (AMD EPYC).", "Our DFT code, r²SCAN single point with band energies (7 atoms, 147 k-points, bands at 4 k-points): 13 s on 4 vCPUs (Intel Xeon).", "Our DFT code, r²SCAN DFPT Γ-point phonons, permittivity and Born charges with their ground state (7 atoms, 72 k-points, 576-point k-mesh for the density and further k-points of its own for the field's response): 1.9 min on 16 vCPUs (Intel Xeon).", "pydefect, finite-size charge corrections, 34 runs: 2 to 4 s each on 4 vCPUs, summing to 78 s.", "Its runs, timed or not, include those on the perfect crystal, and the semilocal search for the defect's structures."]}}